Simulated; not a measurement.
{"formula": "CaYAsSe", "space_group": "R3m", "property": "piezoelectric response", "method": {"name": "r²SCAN+rVV10, from the Berry phases and stresses of strained cells, the Born charges and the vibrations at Γ, at 0 K, with the response to a field in r²SCAN", "program": "dft", "known_error": "In our tests of r²SCAN on three crystals like wurtzite, d₃₃ was 2 to 20% from the measured one, and a soft crystal's coefficients, or those whose electrons' and atoms' parts largely cancel, can be much further off."}, "notes": ["The coefficients are the independent ones of one domain, in Voigt's notation, with x along a and y in the plane of a and b. e is for a held strain, and d for a free crystal. Both change sign in the inverted crystal."], "caution": "The crystal's structure or ground state is in some doubt; see the notes after the results.", "values": {"largest_longitudinal_e_C_per_m2": 0.15, "largest_longitudinal_d_pC_per_N": 1.3, "largest_shear_d_pC_per_N": 2.6, "size_of_hydrostatic_d_pC_per_N": 0.2, "largest_longitudinal_g_mV_m_per_N": 7.9, "largest_thickness_coupling_k2_percent": 0.1, "largest_shear_thickness_coupling_k2_percent": 0.2, "largest_clamped_film_e31f_C_per_m2": 0.15, "largest_harvesting_figure_GPa": 0.15, "e_C_per_m2": {"e15": -0.13, "e22": 0.08, "e31": -0.01, "e33": 0.07}, "d_pC_per_N": {"d15": -2.3, "d22": 0.5, "d31": -0.3, "d33": 0.8}, "elastic_constants_GPa": {"C11": 125, "C12": 31.9, "C13": 38.6, "C33": 110, "C44": 51.0, "C14": 11.5}}, "structure": {"cell": {"a": 4.145, "c": 20.466}, "sites": [["Ca", "3a", 0, 0, 0], ["Y", "3a", 0, 0, 0.4921], ["As", "3a", 0, 0, 0.7506], ["Se", "3a", 0, 0, 0.2446]], "relaxed_in": "r²SCAN+rVV10", "starting_structure": "a calculated one from the Alexandria database"}, "ground_state": {"method": "r²SCAN+rVV10", "program": "dft", "energy_above_hull_meV_per_atom": 79, "magnetic_order": "none"}, "notes_on_the_results": {"notes": ["The longitudinal e is largest in size along (x, y, z) = (0.00, −0.90, 0.43), at −0.15 C/m². Of that, +0.11 comes from the electrons with the atoms held, and −0.26 from the atoms' shifts, to which the vibration at 187 cm⁻¹ (45% Ca and 44% As, by kinetic energy) gives −0.14.", "A plate's most nearly longitudinal thickness vibration has a coupling k² of up to 0.1%, with the plate's normal along (x, y, z) = (0.00, −0.92, 0.39). Along it, the static permittivity with the cell held is 18.0, and the stiffness against stretching is 143 GPa. A shear thickness vibration's k² is up to 0.2%, with the normal along a. Its motion is along (x, y, z) = (0.00, 0.63, 0.77), with an e of 0.15 C/m² in size and a stiffness at zero field of 60.4 GPa. The static permittivity along that normal is 18.7.", "In a film that its substrate holds in the plane, the transverse coefficient e₃₁,f, which is the charge on its faces for a stretch in the plane, is up to 0.15 C/m² in size, with the film's normal along (x, y, z) = (0.00, 0.75, 0.66). With that normal, e₃₁,f is +0.15 C/m² for a stretch along (x, y, z) = (0.00, −0.66, 0.75), against −0.05 for one across that. Of the +0.15, −0.07 comes from the electrons with the atoms held, and +0.22 from the atoms' shifts. The harvesting figure e₃₁,f²/ε is up to 0.15 GPa, with the normal along (x, y, z) = (0.00, 0.74, 0.68), where the film's relative permittivity is 16.8.", "In size, the largest longitudinal d is 1.3 pC/N, along (x, y, z) = (0.00, −0.90, 0.44). The largest voltage coefficient g of a plate with electrodes on its faces, which is d over the free crystal's permittivity, both along its normal, is 7.9 mV m/N, along (x, y, z) = (0.00, −0.88, 0.47). The largest shear coefficient of any cut is 2.6 pC/N in size, with the field along a, and the shear in a plane that contains the field. The hydrostatic coefficient, which is the polarisation that an equal pressure on all sides gives, is 0.2 pC/N in size. For a field along the polar axis, in whichever sense gives the larger result, the least of the three principal strain coefficients is −0.3 pC/N. That is no further from zero than its error of 0.8 pC/N, so its sign isn't settled.", "The remaining notes are on the crystal's structure and ground state.", "At its size, the gap in r²SCAN+rVV10 is typically 20 to 40% too narrow, by our tests, and can be under half the real one."]}, "run_times": {"this_property": ["r²SCAN+rVV10 finite-difference Γ-point phonons with their ground state (4 atoms, 196 k-points): 19 s on 16 vCPUs (Intel Xeon).", "r²SCAN DFPT permittivity and Born charges with their ground state (4 atoms, 196 k-points, further k-points of its own for the field's response): 60 s on 4 vCPUs (Intel Xeon).", "r²SCAN+rVV10 single point with Berry-phase polarisation, 5 runs (4 atoms, 8×8×8 k-mesh): 6 to 11 s each on 4 vCPUs (AMD EPYC), summing to 48 s.", "Together these used 12 vCPU-minutes."]}}